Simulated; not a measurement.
{"formula": "RbGaH2AsO4F3", "space_group": "C2/c", "property": "lattice thermal conductivity", "of": {"temperature_K": 300}, "method": {"name": "the phonons' Boltzmann equation with three-phonon, four-phonon and isotope scattering, and wave-like tunnelling between branches, on forces from r²SCAN", "program": "The DFT code, phono3py 4.13 and FourPhonon 1.3, with our own scripts for the force constants", "known_error": "In our tests near 300 K, some in PBEsol, crystals that were too anharmonic for this method or had imaginary modes came out at 0.3 to 4 times the measured value."}, "notes": ["The crystal is taken as perfectly ordered, and any mixing of its elements on one kind of site, as in a solid solution, would usually lower the conductivity, and greatly if their masses differ widely.", "An element's sites are numbered in the order in which the structure lists them.", "Wavevectors q are in the reciprocal axes of the conventional cell.", "The remaining notes are on the crystal's structure and ground state.", "The gap in r²SCAN is typically 20 to 30% too narrow, by our tests."], "caution": "Some of these results are doubtful; see the notes after them.", "values": {"conductivity_W_per_m_K": null}, "structure": {"cell": {"a": 11.887, "b": 8.628, "c": 7.281, "beta": 120.76}, "sites": [["Rb", "4c", 0.25, 0.25, 0], ["Ga", "4a", 0, 0, 0], ["H", "8f", 0.2014, 0.4123, 0.4188], ["As", "4e", 0, 0.3022, 0.25], ["O", "8f", 0.0645, 0.2001, 0.132], ["O", "8f", 0.1214, 0.4236, 0.4286], ["F", "4e", 0, 0.9173, 0.25], ["F", "8f", 0.1735, 0.0661, 0.6095]], "relaxed_in": "r²SCAN", "starting_structure": "a calculated one from the Materials Cloud three-dimensional crystals database, as copied in the data set Massive Atomic Diversity"}, "ground_state": {"method": "r²SCAN", "program": "dft", "energy_above_hull_meV_per_atom": 0, "magnetic_order": "none"}, "notes_on_the_results": {"notes": ["The conductivity isn't settled, since the calculation gives its phonons a mean width of 10.3% of their frequencies, which is too wide for the method, whose limit is 8%. That width may be the method's error, since the crystal has stiff bonds, with phonons up to 3284 cm⁻¹, and where such bonds swing, as in a molecular ion, this method can overstate four-phonon scattering. Without four-phonon scattering, whose calculated rates are unsure once they are so high, the mean width would be 4.2%. The fitted force constants give no imaginary phonon.", "The solution itself came to 0.96 W/(m K), as a mean over directions. That and the figures below may be far off, and count as no values. In our tests, crystals that were too anharmonic mostly came out at 0.4 to 0.9 times their measured conductivities, but CuI at 4 times. The force constants were fitted to the forces in 70 randomly displaced supercells, with Born charges found by perturbation theory with r²SCAN.", "By direction, the solution came to 1.54 W/(m K) along a, 0.62 along b and 1.02 along c, and its principal values are 0.62, 0.72 and 1.55. The lowest lies along b.", "The heat capacity is 2.15 MJ/(m³ K). In displacements as large as classical thermal motion's, the cubic forces are 18% of the harmonic ones. The strongest bonds set that figure, which says little of a loosely held atom. Over all the modes, most of which carry little heat, the phonons' widths are on average 10.3% of their frequencies, and would be 4.2% without four-phonon scattering. Four-phonon collisions make 40% of the scattering of those that carry the heat.", "Half of the heat is carried by phonons below 59 cm⁻¹, and nine tenths below 332, in a spectrum that reaches 3284 and whose widest gap runs from 1229 to 3200. Half is carried by free paths of over 1.3 nm, in modes that hold 3.1% of the heat capacity. Half is carried by phonons that are faster than 1.5 km/s, and half by those that live longer than 0.95 ps. These medians follow whichever modes still carry the heat, so more scattering can raise them. Those figures are of the mean over directions. In the worst one, half of the heat is carried by modes that hold 0.75% of the heat capacity, and the carriers' velocities have a median component that way of 1.2 km/s, and their lifetimes a median of 1.4 ps. In the best, those are 1.9%, 1.3 km/s and 0.80 ps.", "By frequency, in steps of 50 cm⁻¹ from zero, the shares of the heat are 40, 20, 7, 7, 6, 6, 5, 3 and 1%, with 4% above 450. By branch, counted from the lowest at each wavevector, the first 6 carry 13, 14, 5, 4, 17 and 2%, and the other 66 together 45%.", "These are the 8 modes with the largest shares of the heat on this mesh of 210 wavevectors, each with its number of equivalent wavevectors, its frequency, speed and lifetime, and their joint share: branch 5 at q = (1/3, 0, −1/7), ×2, 49 cm⁻¹, 4.7 km/s, 2.6 ps, 3.8%; branch 5 at q = (1/3, 1/5, −1/7), ×4, 50 cm⁻¹, 4.1 km/s, 1.5 ps, 2.7%; branch 2 at q = (1/3, 0, 0), ×2, 26 cm⁻¹, 2.2 km/s, 8.4 ps, 2.6%; branch 1 at q = (0, 0, 1/7), ×2, 14 cm⁻¹, 2.0 km/s, 13 ps, 2.5%; branch 2 at q = (0, 1/5, 0), ×2, 17 cm⁻¹, 2.1 km/s, 10 ps, 2.5%; branch 5 at q = (1/3, 1/5, 0), ×4, 52 cm⁻¹, 3.2 km/s, 2.0 ps, 2.0%; branch 2 at q = (0, 0, 1/7), ×2, 16 cm⁻¹, 2.1 km/s, 8.6 ps, 1.9%; branch 2 at q = (1/3, 1/5, −1/7), ×4, 31 cm⁻¹, 2.2 km/s, 3.1 ps, 1.6%. The modes nearest Γ also stand for the longer waves that the mesh misses, so their shares, and those of the lowest frequencies, depend on the mesh. The four-phonon rates are sampled at random, so the lifetime and share of a mode that is scattered mostly that way can be far off.", "It would be 36% higher without four-phonon scattering, the same with one isotope of each element, and the same by relaxation times. Tunnelling between modes gives 60% of it, or 0.58 W/(m K), which is left out of the shares of the heat above. Our own correction for the longest sound waves, which phono3py's mesh samples poorly, gives 5% of the conductivity. In grains of 100 nm, whose walls scatter every phonon, it is 0.94 W/(m K), or 98% as much. That includes 0.58 W/(m K) of tunnelling, which was calculated again with the walls' scattering added to the modes' widths. Of the heat in those grains, tunnelling aside, half is carried below 61 cm⁻¹ and nine tenths below 334, and the lowest three branches carry 30%. With tunnelling, the conductivity within such a grain is 1.52 W/(m K) along a, 0.61 along b and 1.00 along c. Tunnelling isn't calculated again for the mean values without four-phonon scattering and with one isotope of each element, but is held at 0.58 W/(m K).", "By the fitted force constants, the lowest optical mode at Γ is 27 cm⁻¹, with 59% of its kinetic energy on Rb and 27% on O (26% on O2); and the lowest mode of the waves that double the cell, at q = (1/2, 1/2, 0), is 27 cm⁻¹, with 34% of its kinetic energy on Rb, 19% on Ga, 17% on As, 15% on F and 15% on O. Under 40 cm⁻¹ the fit can be off by tens of cm⁻¹, and can hide a weak instability. A mode can be low because its atoms are heavy, so these shares needn't show which atom is held most loosely.", "At 300 K its phonons are strongly damped. Heat then also shifts their frequencies, which is left out, and can change the value by a third or more. The widths and the four-phonon share may be too high, and the conductivity too low, since the crystal has stiff bonds, with phonons up to 3284 cm⁻¹, and where such bonds swing, as in a molecular ion, this method can overstate four-phonon scattering. Hydrogen's zero-point motion is large, and its effect on the force constants is left out. In our test, r²SCAN gave LiH 1.5 times its measured conductivity, and NaH 3 times a pressed pellet's.", "A separate calculation of its harmonic spectrum, by frozen waves, found no imaginary mode at its own wavevectors."]}, "run_times": {"this_property": ["Drawing of randomly displaced supercells: 2 s on 4 vCPUs (Intel Xeon).", "r²SCAN single point, 74 runs: from 6 s (72 atoms, 4 k-points) to 31 s (120 atoms, 2×2×2 k-mesh) on 16 vCPUs (AMD EPYC), summing to 14 min.", "r²SCAN DFPT permittivity and Born charges with their ground state (24 atoms, 36 k-points, further k-points of its own for the field's response): 23 s on 16 vCPUs (AMD EPYC).", "phono3py and FourPhonon, phonon Boltzmann transport with three-phonon scattering and randomly sampled four-phonon processes, after a fit of force constants to given forces (24 atoms, 210 three-phonon q-points): 4.5 min on 16 vCPUs (AMD EPYC).", "Together these used 5.1 vCPU-hours."]}}